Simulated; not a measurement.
{"step": "Ru(dmbd)(CO)3* + O* → Ru(CO)3* + CH3C(CH2)C(CH2)(CH3)O*", "covered_by": "O*, 12 in the cell, or 7.5 a nm²", "abbreviations": {"dmbd": "2,3-dimethylbutadiene, C6H10"}, "face": "Ru(0001)", "about": "Part of a network of reactions for the thermal atomic layer deposition of Ru on itself. The slab was cut from the crystal at rev-vdW-DF2's lattice (a = 2.711, c = 4.276 Å), and is 6.4 Å thick, with its lowest 50% of atoms held. In rev-vdW-DF2's tests of this slab with Cl, CO and an adatom, a finer k-mesh than the energies' moved an energy of adsorption by up to 0.01 eV (0.5%), a wider cell (where the site was the same) by 0.01 eV (0.6%), and more held layers by 0.07 eV (3.3%), where the percentages are of those energies' mean size.", "method": "Plane-wave PAW DFT in our DFT code. rev-vdW-DF2 made the structures and vibrations, from starts that learned potentials proposed, and r²SCAN+rVV10, optB88-vdW and RPBE are single points on those structures. optB88-vdW is close kin to rev-vdW-DF2, so their agreement shows little. RPBE has no dispersion, so it binds large fragments too weakly, to the slab and to each other. A star marks what is adsorbed. Energies are electronic, with no zero-point energy unless they say so. PET-MAD ran with D3 dispersion. The slab is Ru100, with its lowest 50 atoms held, in a cell of 1.59 nm² by 25 Å, with a dipole correction. Its k-mesh is 2×2 shifted for structures and 3×3 shifted for energies, which are extrapolated from a Gaussian smearing of 0.2 eV. Each energy had a search for lower electronic states. rev-vdW-DF2's also tested for a magnet, and the other methods have spin only where it found one. In a bond or a structure the slab's atoms are marked (s) and the layer's (l), and z is from the slab's highest atom under the layer alone. Atoms count as bonded within 1.22 times the sum of their covalent radii plus 0.1 Å, and hollows of different stacking aren't told apart. Wavenumbers are with the slab held still, so by the reduced mass the stretch of a bond to one of its atoms is too low, by up to about half where that atom is much the lighter. The layer is held still too, so the stretch of a heavy atom's bond to one of its light atoms can be several times too low. The layer's copies are spectators, and whatever the equation names is added to them. Every structure has that same count, which stay whole on the slab but are arranged anew, and its energy is taken against the layer alone, as its own search arranged it, which needn't be the lowest way. What is added can squeeze the spectators into the rest of a small cell, which can cost more than on a wide face at this coverage. Only a metal atom that is added, bare or in a complex, may bond to spectators, and not if one of its ligands is their like. Any other bond to one counts as another species, and so as another step. Whether such a layer would form, or last at a process's temperature, isn't tested here. Each reactant and product is at its lowest found, in a cell of its own with the whole layer. But Ru(dmbd)(CO)3* was sought by landing the free molecule, so a lower form may lie behind a barrier. A path may pass through such a form, and the values still count from the given one.", "the_layer_alone_in_rev-vdW-DF2": {"copies_by_their_bonds": {"O to 3 Ru": 12}}, "search": "The learned potential PET-MAD began 32 scans, tried tops in 80 further arrangements of the spectators, and refined the lowest. DFT tried 2 of its lowest paths, and a lower one may exist. Moves between sites, of the spectators too, are taken to be faster than the step.", "known_errors": ["Against 15 barriers of small molecules on Ru, Rh, Ir and NiAl, derived from measurements (three are those of functionals that match molecular beams, one of them RPBE), the mean absolute error was 0.41 eV (46% of the mean size) in rev-vdW-DF2, 0.50 (55%) in r²SCAN+rVV10, 0.35 (39%) in optB88-vdW and 0.16 (18%) in RPBE. On average rev-vdW-DF2 put the 7 from the gas 0.56 eV (77%) too low, the 5 splittings on the surface 0.29 eV (31%) too low and the 3 recombinations 0.28 eV (22%) too high. In rev-vdW-DF2, 29 differences between them of over 0.2 eV (0.87 on average) were 58% off, and 86% had the right sign. So rev-vdW-DF2 missed our pass mark (0.2 eV and 25%, with differences under 50% off and 85% right in sign). RPBE met it. Trends between faces are barely tested. No measured case had a halogen, a precursor or a large ligand, or was on Mo or a silicide.", "In all 26 whole reactions that were checked against tabulated enthalpies (of metal halides, carbonyls and RuO₄), all four methods put the way from the gaseous precursor to the film too far uphill, by a mean 1.6 to 1.9 eV a molecule (47% to 57% of the mean size). Their spread doesn't show this error, and how it's shared among the steps is unknown.", "That check is of clean faces. Among spectators only two values were checked, water's binding among O on Ru and CO's barrier to burning among O on Rh (with 0.44 of a layer, against the measured 0.5), and the mean absolute error was 0.18 eV (20% of the mean size) in rev-vdW-DF2, 0.33 (37%) in r²SCAN+rVV10, 0.18 (21%) in optB88-vdW and 0.27 (30%) in RPBE. These are too few for a pass.", "A lower arrangement may exist. A fragment that is no step's reactant has seldom had such a start.", "Of 161 random states and tops on covered faces, a search twice as long from another seed found one lower by over 0.1 eV for 29 (18%), by 1.12 eV at most, and only a higher one for 25. It found one for 1 of the 2 that had none.", "In 14 random cases with no spin in the narrower cells, VASP's r²SCAN+rVV10 gave the saddles' heights over their two ends within 0.008 eV of this program's on average (1.0% of their mean size), and 0.04 eV at worst."], "outcome": "On the lowest proposed path DFT couldn't converge this step's saddle, so the barrier is only an estimate, which may be too high or too low. The top is no stationary point: DFT relaxed it with its reacting coordinates held where PET-MAD's path was highest, and with springs on any other bond within the adsorbate that was about to part. ", "in_rev-vdW-DF2": {"apart": {"Ru(dmbd)(CO)3*": "Ru to 3 Ru; C to 1 Ru (×2); C to 3 Ru; C to 2 Ru; O to 1 Ru", "O*": "O to 3 Ru"}, "at_the_top": {"bonds_to_the_slab_Å": {"Ru1–Ru(s)": [2.56, 2.87, 3.11], "C2–Ru(s)": [2.25], "C5–Ru(s)": [2.24], "C11–Ru(s)": [2.15], "C20–Ru(s)": [2.03, 2.06, 2.15], "O24–Ru(s)": [2.03, 2.09]}, "own_bonds_Å": {"C2–C5": 1.42, "C5–C6": 1.5, "C5–C10": 1.52, "C10–C11": 1.52, "C10–C14": 1.52, "Ru1–C18": 1.85, "C18–O19": 1.16, "Ru1–O21": 2.24, "C20–O21": 1.25, "Ru1–C22": 1.87, "C22–O23": 1.16, "C10–O24": 1.47}, "bader_charge_e": -0.96, "bader_charges_e": {"Ru1": 0.6, "C2": -0.15, "C5": -0.08, "C6": -0.01, "C10": 0.42, "C11": -0.19, "C14": 0.02, "C18": 0.88, "O19": -1.09, "C20": 0.42, "O21": -1.07, "C22": 0.95, "O23": -1.09, "O24": -0.89}, "work_function_eV": {"the_layer_alone": 6.06, "with_it": 5.43}, "wavenumbers_cm-1": "17i 54 60 72 89 101 105 115 136 145 148 198 208 216 234 271 289 302 322 342 360 371 395 426 437 450 467 481 499 506 517 523 579 582 582 656 707 729 793 901 919 931 968 989 1017 1055 1095 1141 1181 1275 1296 1345 1351 1384 1393 1413 1426 1433 1438 1449 1936 1993 2837 2892 2926 2942 2970 3013 3019 3022 3058 3079", "to_the_nearest_spectators_Å": ["H7–O(l) 2.65", "O24–O(l) 2.67", "H13–O(l) 2.75"]}}, "notes": ["Some of the clean face's values are from a cell of another width.", "The clean face's top is no saddle."], "doubts": ["Some of these results are doubtful; see the notes after them."], "notes_on_the_results": {"doubts": ["Ru(dmbd)(CO)3* has a ligand that touches its Ru only by another atom than the usual C, which is 2.63 Å away.", "In rev-vdW-DF2 2 of 7 starts of Ru(dmbd)(CO)3* didn't stay as they were. The lowest of those became Ru(dmbd)(CO)2* + CO*, 0.21 eV below the given state, which may be short-lived.", "Ru(dmbd)(CO)3* on the clean face has a ligand that touches its Ru only by another atom than the usual C, which is 2.70 Å away.", "In rev-vdW-DF2 1 of 4 starts of Ru(dmbd)(CO)3* on the clean face didn't stay as they were. The lowest of those became Ru(dmbd)(CO)2* + CO*, 0.15 eV above the given state, which may be short-lived."]}, "run_times": ["a search for a fragment's layers with the learned potential PET-MAD (137 atoms): 3,325 s on 16 vCPUs (AMD EPYC).", "anneals by molecular dynamics, and relaxations with a learned potential, and not DFT (112 atoms): 113 s on one shared H100.", "relaxations with a learned potential, and not DFT (112 atoms): 1 s on one shared H100.", "rev-vdW-DF2 relaxation of a slab in our DFT code, 4 runs (112 atoms): 83 to 99 s each on 16 vCPUs (AMD EPYC).", "rev-vdW-DF2 single point on a slab in our DFT code, with a search for lower electronic states, 4 runs (112 to 136 atoms): 46 to 3,690 s each on 16 vCPUs (AMD EPYC, Intel Xeon).", "a search for a fragment's poses with the learned potential PET-MAD (123 atoms): 978 s on 16 vCPUs (AMD EPYC).", "a search for a step's saddles with the learned potential PET-MAD, 2 runs (124 to 136 atoms): 4,347 to 6,577 s each on 16 vCPUs (AMD EPYC).", "a search for a fragment's poses among spectators with the learned potential PET-MAD (135 atoms): 970 s on 16 vCPUs (AMD EPYC).", "rev-vdW-DF2 search for a saddle and its ends in our DFT code, with the learned potential PET-MAD choosing the steps (136 atoms): 12,086 s on 16 vCPUs (AMD EPYC).", "r²SCAN+rVV10 single point on a slab in our DFT code, with a search for lower electronic states, 2 runs (112 to 136 atoms): 363 to 1,557 s each on 16 vCPUs (AMD EPYC, Intel Xeon).", "optB88-vdW single point on a slab in our DFT code, with a search for lower electronic states, 2 runs (112 to 136 atoms): 110 to 444 s each on 16 vCPUs (AMD EPYC, Intel Xeon).", "RPBE single point on a slab in our DFT code, with a search for lower electronic states, 2 runs (112 to 136 atoms): 75 to 367 s each on 16 vCPUs (AMD EPYC, Intel Xeon).", "rev-vdW-DF2 force constants of an adsorbate by finite differences in our DFT code, 4 runs (136 atoms): 1,601 to 5,225 s each on 16 vCPUs (AMD EPYC, Intel Xeon)."]}